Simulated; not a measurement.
{"formula": "MgInMoO4", "space_group": "Imma", "property": "a calculation that gave no result", "of": {"calculation": "magnetocrystalline anisotropy", "settings": {"functional": "r2SCAN", "self-consistent": false}}, "method": {"name": "magnetocrystalline anisotropy, for the crystal as relaxed in r²SCAN+U (U = 2.7 eV on Mo)", "program": "dft"}, "notes": ["The remaining notes are on the crystal's structure and ground state.", "The gap in r²SCAN+U may be too narrow, but a U on Mo or W can also open a gap in a crystal that is really a metal.", "r²SCAN+U can choose the wrong magnetic order, or give one to a crystal that really has none."], "caution": "The crystal's structure or ground state is in some doubt; see the notes after the results.", "structure": {"cell": {"a": 6.344, "b": 6.128, "c": 8.976}, "sites": [["Mg", "4e", 0, 0.25, 0.6245], ["In", "4c", 0.25, 0.25, 0.25], ["Mo", "4a", 0, 0, 0], ["O", "8h", 0, 0.0089, 0.2393], ["O", "8i", 0.2397, 0.25, 0.0063]], "relaxed_in": "r²SCAN+U (U = 2.7 eV on Mo)", "starting_structure": "a calculated one from the Alexandria database"}, "ground_state": {"method": "r²SCAN+U", "program": "dft", "energy_above_hull_meV_per_atom": 28, "magnetic_order": "antiferromagnetic"}, "notes_on_the_results": {"notes": ["The anisotropy is not settled, since second variation couldn't be solved, and self-consistent runs alone aren't made for an order of so low a symmetry. The finest k-mesh has 30 points, with a smearing of 0.05 eV.", "The remaining notes are on the crystal's structure and ground state.", "A U works against bonds between atoms of Mo or W, and favours moments in their place. In this crystal, atoms of Mo or W have moments, and their polyhedra share edges or faces. Not all such neighbours really bond. But if these do, their moments, their couplings and the gap may be false, and a form with shorter bonds may be more stable. An oxide may also seem much more stable than it is: of 36 with such moments, the U lowered the energy above the hull in 28, and by over 100 meV per atom in 11."]}, "run_times": {"this_calculation": ["r²SCAN single point with force-theorem magnetic anisotropy, stopped by an error (28 atoms, 30 k-points, spin-polarised): 44 s on 16 vCPUs (AMD EPYC).", "r²SCAN single point (28 atoms, 30 k-points, spin-polarised): 18 s on 16 vCPUs (AMD EPYC).", "pymatgen, Ewald sums of magnetic dipoles: 1 s on 4 vCPUs (AMD EPYC).", "Together these used 17 vCPU-minutes."]}}